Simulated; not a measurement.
{"material": "amorphous Ga₀.₆La₀.₄O₁.₅ on 4H-SiC", "family": "amorphous insulators on GaN and silicon carbide", "design": {"channel": "4H-SiC", "host": "Ga", "guest": "La", "share": 0.4, "nitrogen": 0}, "what": "one cell of amorphous Ga₀.₆La₀.₄O₁.₅", "formula": "Ga25La17O63", "method": "Quenched from the melt with the learned potential PET-MAD, which also gave the vibrations, and relaxed with its cell in r²SCAN (our DFT code). The gap with vibrations is from one snapshot, so its difference from the gap at rest is noisy. A gap is at Γ. It passes over one filled level for every 20 anions, and up to as many empty ones that are spread over fewer than ten atoms. The optical permittivity is from r²SCAN in VASP.", "check_against_measurements": {"summary": "Barriers for holes were compared with 18 photoemission values from three groups, mostly of simple oxides on GaN. A change of insulator within one group's values was 0.63 eV off, against 1.03 eV for predicting no change, but among the metal oxides alone it was hardly better than predicting no change. Barriers for electrons failed the same check (1.6 eV off, no better than no change), and oxynitrides, the interface's own dipole and the other properties are unchecked.", "properties": {"barrier for holes": {"bar": "missed, with an error in a change of 0.63 eV, where 0.5 was allowed and predicting no change gives 1.03", "least_change_taken_as_resolved": "0.65 eV"}}, "failed": {"barrier for electrons": "an error in a change of 1.63 eV, against a bar of 0.50 and 1.60 for predicting no change"}}, "known_limit": "Against 12 measured cases on GaN and SiC, ten of this method's conduction edges were within about 0.8 eV, as often high as low. MgO's was about 3 eV too low, and that of an oxide of Al and Ti 1.5 eV too high. So a change in the barrier for electrons between insulators was no better than predicting none.", "caveats": ["By our own rule, a cell is partly crystallised if its cations' strongest Bragg peak is over half a perfect crystal's. Glassy ones have 0.15 to 0.4 of it, and some lie between.", "The hybrid's gaps of these glasses can miss those of real films by about 2 eV either way. Silica's is 9.9 eV against a measured 8.9 (Afanas'ev and Stesmans, 2000), and MgO's barriers on GaN are 2.3 eV for holes and 0.1 for electrons, against a measured 1.2 and 2.8 (Supardan and colleagues, 2019)."], "quench_ps": 13.8, "partly_crystallised": false, "density_g_cm3": 5.272, "optical_permittivity_zz": 3.496, "gap_ev": {"r2scan": 3.345, "hse06": 4.379, "dielectric_dependent_pbe0": 5.449, "dielectric_dependent_pbe0_with_vibrations": 5.079}, "cations": {"Ga": {"anions_around": 4.16, "median_bond_angstrom": 1.857}, "La": {"anions_around": 6.765, "median_bond_angstrom": 2.486}}, "largest_force_left_ev_angstrom": 0.033, "structure_from_learned_potential": {"lattice_angstrom": [[11.681, 0.0, 0.0], [0.0, 11.681, 0.0], [0.0, 0.0, 11.681]], "sites_fractional": [["O", 0.709, 0.6832, 0.7896], ["La", 0.6035, 0.5177, 0.4982], ["O", 0.3784, 0.8148, 0.4308], ["O", 0.7487, 0.4823, 0.0731], ["O", 0.2033, 0.2008, 0.6354], ["O", 0.895, 0.8715, 0.9049], ["Ga", 0.0681, 0.7392, 0.2324], ["Ga", 0.5964, 0.7703, 0.8551], ["Ga", 0.4347, 0.7533, 0.5875], ["Ga", 0.8211, 0.215, 0.8677], ["Ga", 0.2829, 0.5158, 0.5824], ["Ga", 0.462, 0.4784, 0.2683], ["Ga", 0.7399, 0.304, 0.632], ["O", 0.9768, 0.5371, 0.7113], ["O", 0.8881, 0.2283, 0.5812], ["O", 0.3076, 0.9514, 0.2383], ["Ga", 0.3341, 0.8493, 0.7802], ["O", 0.9534, 0.694, 0.5007], ["O", 0.0875, 0.1749, 0.3433], ["La", 0.7463, 0.9559, 0.2369], ["O", 0.7255, 0.0049, 0.4464], ["O", 0.552, 0.6787, 0.9781], ["La", 0.9432, 0.4822, 0.0861], ["Ga", 0.5045, 0.305, 0.9092], ["O", 0.2848, 0.0036, 0.7589], ["O", 0.4193, 0.5933, 0.5769], ["O", 0.1622, 0.6173, 0.5895], ["O", 0.7842, 0.0645, 0.0695], ["O", 0.3057, 0.5217, 0.9745], ["La", 0.8988, 0.7382, 0.7466], ["La", 0.6087, 0.1765, 0.4328], ["Ga", 0.7137, 0.8542, 0.4972], ["O", 0.4209, 0.0438, 0.9509], ["La", 0.0164, 0.3275, 0.6784], ["O", 0.2384, 0.4299, 0.4579], ["O", 0.565, 0.8679, 0.2436], ["O", 0.986, 0.1847, 0.8242], ["O", 0.9386, 0.6474, 0.2285], ["Ga", 0.78, 0.9687, 0.947], ["O", 0.2295, 0.0101, 0.4813], ["La", 0.6657, 0.6462, 0.1541], ["O", 0.9118, 0.6227, 0.9469], ["La", 0.5648, 0.0699, 0.7949], ["Ga", 0.9122, 0.7626, 0.0195], ["O", 0.4888, 0.8196, 0.7408], ["La", 0.1626, 0.5745, 0.8453], ["O", 0.4319, 0.0969, 0.3995], ["Ga", 0.0247, 0.2757, 0.2459], ["O", 0.7648, 0.7842, 0.3634], ["O", 0.527, 0.4566, 0.8835], ["Ga", 0.2861, 0.2752, 0.7525], ["O", 0.5782, 0.7667, 0.506], ["O", 0.8251, 0.338, 0.7675], ["La", 0.1338, 0.0284, 0.1974], ["O", 0.5222, 0.4975, 0.1259], ["O", 0.247, 0.4249, 0.7125], ["O", 0.435, 0.2389, 0.7811], ["O", 0.6593, 0.4407, 0.6639], ["O", 0.2916, 0.7778, 0.9094], ["O", 0.8735, 0.3218, 0.2594], ["Ga", 0.8678, 0.6683, 0.3693], ["O", 0.7787, 0.0701, 0.818], ["O", 0.983, 0.4327, 0.4801], ["O", 0.1666, 0.9883, 0.9887], ["O", 0.292, 0.8033, 0.6372], ["O", 0.2903, 0.1854, 0.2119], ["Ga", 0.4569, 0.5513, 0.9896], ["Ga", 0.8518, 0.4003, 0.3976], ["Ga", 0.1876, 0.0407, 0.6337], ["La", 0.7071, 0.2711, 0.1121], ["O", 0.4543, 0.2674, 0.0524], ["O", 0.7911, 0.8604, 0.6296], ["Ga", 0.5109, 0.7732, 0.3525], ["La", 0.4485, 0.0747, 0.1498], ["O", 0.0813, 0.7572, 0.8288], ["Ga", 0.0382, 0.2534, 0.9548], ["O", 0.6364, 0.9127, 0.9077], ["Ga", 0.1486, 0.8377, 0.9454], ["O", 0.8768, 0.2909, 0.9985], ["O", 0.7269, 0.3398, 0.4701], ["O", 0.0672, 0.7792, 0.0757], ["Ga", 0.1897, 0.504, 0.3245], ["La", 0.1425, 0.8079, 0.4932], ["O", 0.1634, 0.6574, 0.3286], ["Ga", 0.0166, 0.5627, 0.5604], ["O", 0.2215, 0.2213, 0.8932], ["O", 0.0549, 0.9577, 0.6263], ["O", 0.5261, 0.6211, 0.3184], ["O", 0.7887, 0.803, 0.1055], ["O", 0.6511, 0.2364, 0.9119], ["O", 0.505, 0.3768, 0.3796], ["La", 0.2631, 0.3441, 0.0798], ["O", 0.3125, 0.462, 0.2367], ["O", 0.0753, 0.2135, 0.1036], ["O", 0.6283, 0.1356, 0.2362], ["Ga", 0.3493, 0.9649, 0.3886], ["La", 0.2704, 0.2302, 0.4049], ["Ga", 0.2743, 0.0706, 0.907], ["O", 0.777, 0.5398, 0.37], ["O", 0.0565, 0.8733, 0.3112], ["O", 0.6552, 0.1677, 0.6363], ["La", 0.8688, 0.0444, 0.6318], ["O", 0.0939, 0.4188, 0.2293], ["O", 0.0842, 0.4089, 0.946], ["La", 0.7208, 0.4967, 0.85]]}, "structure_after_r2scan": {"lattice_angstrom": [[12.111, -0.073, -0.208], [-0.073, 11.523, 0.032], [-0.208, 0.032, 11.543]], "sites_fractional": [["O", 0.7001, 0.6777, 0.7776], ["La", 0.6071, 0.517, 0.4978], ["O", 0.3987, 0.8184, 0.4294], ["O", 0.7476, 0.4862, 0.0826], ["O", 0.207, 0.2027, 0.6303], ["O", 0.8893, 0.884, 0.8912], ["Ga", 0.0645, 0.7433, 0.2304], ["Ga", 0.5969, 0.7667, 0.8461], ["Ga", 0.4401, 0.7526, 0.5825], ["Ga", 0.8032, 0.2208, 0.8794], ["Ga", 0.2882, 0.5184, 0.5788], ["Ga", 0.4636, 0.4802, 0.2629], ["Ga", 0.7439, 0.2922, 0.6354], ["O", 0.9893, 0.5276, 0.7103], ["O", 0.8816, 0.2018, 0.6086], ["O", 0.3081, 0.9502, 0.2355], ["Ga", 0.3362, 0.8449, 0.7737], ["O", 0.9596, 0.6875, 0.5041], ["O", 0.0925, 0.1765, 0.3453], ["La", 0.7372, 0.9631, 0.2418], ["O", 0.6895, 0.9971, 0.4397], ["O", 0.5526, 0.6755, 0.9695], ["La", 0.9365, 0.4912, 0.0865], ["Ga", 0.4968, 0.3041, 0.9114], ["O", 0.2988, 0.0032, 0.755], ["O", 0.4235, 0.5909, 0.5722], ["O", 0.1665, 0.6136, 0.5895], ["O", 0.7773, 0.0745, 0.0741], ["O", 0.3068, 0.5213, 0.9696], ["La", 0.8909, 0.7138, 0.7446], ["La", 0.6012, 0.176, 0.4387], ["Ga", 0.7175, 0.8547, 0.5027], ["O", 0.4236, 0.0426, 0.9541], ["La", 0.0116, 0.3176, 0.6864], ["O", 0.2429, 0.4331, 0.4511], ["O", 0.5728, 0.8557, 0.2311], ["O", 0.9805, 0.1766, 0.8375], ["O", 0.9355, 0.6535, 0.2297], ["Ga", 0.7718, 0.9622, 0.9602], ["O", 0.2349, 0.0055, 0.4774], ["La", 0.6626, 0.6549, 0.1491], ["O", 0.8906, 0.6298, 0.9462], ["La", 0.5605, 0.068, 0.7924], ["Ga", 0.9114, 0.7746, 0.0105], ["O", 0.4866, 0.8201, 0.7369], ["La", 0.1683, 0.5742, 0.8351], ["O", 0.4269, 0.1011, 0.3998], ["Ga", 0.0283, 0.2812, 0.2504], ["O", 0.7719, 0.7886, 0.3665], ["O", 0.5142, 0.4569, 0.8746], ["Ga", 0.291, 0.277, 0.7501], ["O", 0.5889, 0.7584, 0.5101], ["O", 0.8227, 0.3402, 0.7745], ["La", 0.1389, 0.0291, 0.1939], ["O", 0.5243, 0.4997, 0.1213], ["O", 0.2549, 0.4278, 0.7104], ["O", 0.4344, 0.2351, 0.7787], ["O", 0.6621, 0.4329, 0.661], ["O", 0.2796, 0.7701, 0.8959], ["O", 0.8819, 0.3271, 0.2597], ["Ga", 0.8691, 0.6708, 0.3718], ["O", 0.7631, 0.076, 0.8323], ["O", 0.9828, 0.4186, 0.4875], ["O", 0.1747, 0.9867, 0.9814], ["O", 0.298, 0.7975, 0.6275], ["O", 0.2834, 0.188, 0.2092], ["Ga", 0.4536, 0.5505, 0.9848], ["Ga", 0.8528, 0.3985, 0.4006], ["Ga", 0.2017, 0.0416, 0.6295], ["La", 0.7093, 0.2773, 0.1242], ["O", 0.4411, 0.2718, 0.0517], ["O", 0.8102, 0.8617, 0.6274], ["Ga", 0.523, 0.7744, 0.3529], ["La", 0.4428, 0.083, 0.1525], ["O", 0.0673, 0.7517, 0.8291], ["Ga", 0.0196, 0.2597, 0.9647], ["O", 0.6353, 0.9085, 0.9043], ["Ga", 0.1467, 0.8361, 0.9382], ["O", 0.8714, 0.2991, 0.0045], ["O", 0.7369, 0.3295, 0.4714], ["O", 0.0617, 0.7835, 0.0707], ["Ga", 0.1992, 0.5106, 0.3152], ["La", 0.1378, 0.8094, 0.4968], ["O", 0.1631, 0.6625, 0.3242], ["Ga", 0.0268, 0.5541, 0.5579], ["O", 0.23, 0.2212, 0.8874], ["O", 0.0755, 0.9555, 0.6346], ["O", 0.5344, 0.6211, 0.3141], ["O", 0.7909, 0.8233, 0.09], ["O", 0.6465, 0.2552, 0.9219], ["O", 0.5102, 0.3786, 0.3766], ["La", 0.2552, 0.3454, 0.0736], ["O", 0.317, 0.4715, 0.2295], ["O", 0.068, 0.2124, 0.1078], ["O", 0.6219, 0.1402, 0.2371], ["Ga", 0.3508, 0.9635, 0.3878], ["La", 0.2694, 0.2311, 0.4062], ["Ga", 0.2823, 0.0706, 0.9039], ["O", 0.7814, 0.5399, 0.3774], ["O", 0.0593, 0.8785, 0.3097], ["O", 0.638, 0.1734, 0.6426], ["La", 0.9053, 0.0249, 0.699], ["O", 0.0978, 0.4242, 0.2243], ["O", 0.0784, 0.4103, 0.9449], ["La", 0.7016, 0.4895, 0.8525]]}, "run_times": ["r²SCAN and HSE06 on the channel's crystal in our DFT code (8 atoms): 8 s on 16 vCPUs (Intel Xeon).", "melt, quench and vibrations of the glass with PET-MAD, 6 runs (105 atoms): 949 to 1,960 s each on 4 vCPUs (AMD EPYC, Intel Xeon).", "r²SCAN relaxation of the glass in our DFT code, 6 runs (105 atoms): 133 to 322 s each on 16 vCPUs (AMD EPYC).", "levels of the glass in our DFT code, once with HSE06 and twice with dielectric-dependent PBE0, 6 runs (105 atoms): 443 to 688 s each on 16 vCPUs (AMD EPYC, Intel Xeon).", "melt and quench of the insulator on the channel with PET-MAD, 10 runs (280 atoms): 864 to 2,661 s each on 16 vCPUs (AMD EPYC, Intel Xeon).", "r²SCAN relaxation of the stack in our DFT code, 10 runs (376 atoms): 173 to 838 s each on 16 vCPUs (Intel Xeon)."]}